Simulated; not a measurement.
{"formula": "Sr2CaAg2", "space_group": "P4/mbm", "property": "surface energy and work function", "of": {"face": "(1 1 0)", "terminations": ["2 Ca, with Sr at 0.96 Å beneath it as cut", "Sr, with Ag at 0.56 Å beneath it as cut"]}, "method": {"name": "r²SCAN on a slab", "program": "dft", "known_error": "In our r²SCAN tests, work functions were 0.2 eV too low on average and up to 0.7 (37 faces of 16 crystals), and five elements' mean surface energies within 21% of measurement; compounds' are untested."}, "notes": ["The surface stress is rough: in our test on one face of a metal, it went from 0.8 to 1.9 N/m with the mesh and the thickness.", "The cut breaks 14.5 Sr–Ca (3.89 Å), 7.3 Ca–Ag (3.35 Å) and 7.3 Sr–Ag (3.40 Å) bonds per nm², for the two new faces together.", "The slab's two sides differ, so its energy and stress are their means, and any pair of numbers is in the order of the terminations.", "The slab is bare and stoichiometric. A learned potential (PET-OMat) chose its cut and starting positions, from which r²SCAN relaxed it, with its middle held. A reconstruction may have been missed, and no other thickness was tried."], "values": {"mean_surface_energy_J_per_m2": 0.6, "work_function_eV": [2.65, 2.83], "mean_tensile_surface_stress_averaged_over_directions_N_per_m": 0.6, "outer_atoms_move_out_from_slab_middle_A": [{"Ca": 0.0}, {"Sr": -0.19}]}, "structure": {"cell": {"a": 8.428, "c": 4.621}, "sites": [["Sr", "4g", 0.1692, 0.6692, 0], ["Ca", "2b", 0, 0, 0.5], ["Ag", "4h", 0.378, 0.878, 0.5]], "relaxed_in": "r²SCAN", "starting_structure": "a calculated one from the Open Quantum Materials Database", "slab": {"atoms": 30, "thickness_A": 17.9, "surface_cell": {"a": 4.62, "b": 11.92, "gamma": 90.0}}}, "ground_state": {"method": "r²SCAN", "program": "dft", "energy_above_hull_meV_per_atom": 4, "magnetic_order": "none"}, "notes_on_the_results": {"notes": ["Another cut of this face gives 0.6 J/m²."]}, "run_times": {"this_property": ["The learned potential PET-OMat, first guess at the structure, which DFT may not use (10 atoms): 12 s on 4 vCPUs (Intel Xeon).", "The learned potential PET-OMat, screening and relaxations of candidate slabs, 3 runs (at most 112 atoms): from 49 s (1 face) to 2.8 min (11 faces) on 16 vCPUs (AMD EPYC), summing to 4.7 min.", "r²SCAN relaxation in a fixed cell, 5 runs (cell with vacuum, 4 steps): from 58 s (20 atoms, 40 k-points) to 1.9 min (30 atoms, 32 k-points) on 16 vCPUs (Intel Xeon), summing to 7.0 min.", "r²SCAN single point, 9 runs: from 23 s (10 atoms, 672 k-points) to 2.1 min (30 atoms, 60 k-points, cell with vacuum) on 16 vCPUs (Intel Xeon), summing to 11 min.", "Together these used 6.1 vCPU-hours.", "These runs were for 5 cuts of its faces together."]}}